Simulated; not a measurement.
{"material": "Fm-3m ZrN(100) on P6/mmm CoSn(10-10)", "family": "joints between two conductors", "design": {"substrate": "CoSn", "film": "ZrN", "fit": 1}, "method": "One abrupt interface between two stoichiometric slabs in vacuum, at 0 K, with the film strained to the substrate. Indices are on the axes of each space group's standard setting. Each crystal was relaxed beforehand in r²SCAN+rVV10 in VASP. The learned potential PET-MAD ranked its faces and endings, and with D3 chose the arrangement, and but for magnetic metals and some other magnets set the film's thinning and inner displacements and each slab's far face, which DFT holds as they are. r²SCAN+rVV10 in our DFT code (PAW, 480 eV, dipole correction) relaxed up to 6 Å on each side of the interface, and the same atoms of each slab alone, for up to three pairs of endings. The values are those of the pair with the highest work of separation less the cost of its two cuts, which is the potential's less what the bare slabs gain in DFT.", "check_against_measurements": {"summary": "The works were compared with published values for 30 pairs. The 6 pairs of solid elements, whose values rest on estimated surface energies, were 0.27 J/m² off (root mean square), but the 24 of a metal on a carbide, nitride or boride, mostly measured as liquid drops and then raised by 28% (the median by which the solid metals' calculated surface energies exceed their liquids' measured surface tensions), were 1.3 J/m² too high on average, and their differences hardly beat predicting none (1.15 against 1.26 J/m²). The work functions of 41 faces, nearly all of elements, were 0.31 eV off, and 0.11 eV too low on average. Works between other compounds, and the distance, are unchecked. About a fifth of the library was added after this comparison: most of its magnets, ordered alloys and semimetals, every crystal of over 24 atoms, and those with Pr, Nd or a noble gas.", "properties": {"work of separation": {"bar": "missed, with an error in a change of 1.18 J/m², against a bar of 0.45 and 1.44 for predicting no change", "least_change_taken_as_resolved": "1.45 J/m²"}, "contact potential": {"bar": "missed, with an error in a change of 0.41 eV, against a bar of 0.30 and 0.82 for predicting no change", "least_change_taken_as_resolved": "0.45 eV"}}}, "warnings": ["CoSn is taken to have no magnetic order, and so has no spin here, whether or not r²SCAN would give it a moment.", "Nothing tests how far the two crystals would react in time, or whether this interface could be grown. Other faces, endings or oxygen contents can give very different values."], "caution": "Some of these results are doubtful; see the notes after them.", "substrate": {"formula": "CoSn", "space_group": "P6/mmm", "lattice_lengths_A": [5.231, 5.231, 4.174], "face": "(10-10)", "cells_in_the_ending": 1, "outer_planes_before_relaxing": "CoSn, Sn at 1.5 Å, Co₂ at 2.3 Å", "on_the_relaxed_bare_face": "each element's outermost atom lies at a depth of 0.0 Å for Co and 0.0 Å for Sn", "bare_work_function_eV": 4.39}, "film": {"formula": "ZrN", "space_group": "Fm-3m", "lattice_lengths_A": [4.58, 4.58, 4.58], "face": "(100)", "cells_in_the_ending": 1, "outer_planes_before_relaxing": "ZrN, ZrN at 2.3 Å", "on_the_relaxed_bare_face": "each element's outermost atom lies at a depth of 0.0 Å for N and 0.2 Å for Zr", "note": "The lattice lengths are the unstrained crystal's, and the bare levels the strained film's.", "bare_work_function_eV": 2.25}, "fit": "8 cells of ZrN(100) on 4 of CoSn(10-10), with [01-1] along [1-213], in 87.3 Å² and 168 atoms; the film is strained by +4.0% and +0.1% in the plane and −0.5% along its normal", "values": {"work_of_separation_J_per_m2": 2.43, "shortest_distance_across_A": 1.84, "contact_potential_eV": -2.14}, "standard_errors": {}, "definitions": {"work_of_separation_J_per_m2": "The energy to part the interface into two relaxed slabs, with the film still strained.", "shortest_distance_across_A": "The shortest distance between an atom of the substrate and one of the film.", "contact_potential_eV": "The film's work function less the substrate's, on the bare faces that join."}, "search": ["the learned potential PET-MAD, with D3's dispersion, relaxed 32 placings of 2 pairs of endings, and has a work of separation of 2.49 J/m² for this one", "CoSn ends, before relaxing and in one cell of its face, in CoSn, Sn at 1.5 Å, Co₂ at 2.3 Å", "ZrN ends, before relaxing and in one cell of its face, in ZrN, ZrN at 2.3 Å"], "other_endings": ["in the same DFT with CoSn ending in Sn, Co₂ at 0.8 Å, Sn at 1.5 Å, which ranks 0.94 J/m² behind: contact potential −2.07 eV and work of separation 1.47 J/m², with a bare work function of 4.33 eV for CoSn and N–Sn nearest across (its joined cell's furthest atom, of Sn, moved 0.32 Å)"], "bonding": "shortest distance across 1.84 Å (N–Co, the film's atom first); contacts within 1.17 times their covalent radii and 0.7 Å of both atoms' shortest: N–Co 4.6 per nm² at 1.84–1.94 Å, Zr–Sn 8.0 per nm² at 2.82–3.46 Å", "structure": {"cell_A": [[4.174, 5.231, 0.0], [-8.349, 10.462, 0.0], [0.0, 0.0, 40.32]], "symbols": "Sn Co Co Sn Co Sn Sn Co Co Sn Co Sn Sn Co Co Sn Co Sn Sn Co Co Sn Co Sn Sn Co Co Sn Co Sn Sn Co Co Sn Co Sn Sn Co Co Sn Co Sn Sn Co Co Sn Co Sn Sn Co Co Sn Co Sn Sn Co Co Sn Co Sn Sn Co Co Sn Co Sn Sn Co Co Sn Co Sn Zr N Zr N Zr N Zr N Zr N Zr N Zr N Zr N Zr N Zr N Zr N Zr N Zr N Zr N Zr N Zr N Zr N Zr N Zr N Zr N Zr N Zr N Zr N Zr N Zr N Zr N Zr N Zr N Zr N Zr N Zr N Zr N Zr N Zr N Zr N Zr N Zr N Zr N Zr N Zr N Zr N Zr N Zr N Zr N Zr N Zr N Zr N Zr N", "substrate_atoms": 72, "positions_from_the_learned_potential_A": [[-2.09, 5.23, 7.18], [-4.18, 6.46, 8.11], [-4.18, 9.23, 8.11], [-2.09, 7.85, 8.61], [-4.18, 7.85, 10.21], [-4.17, 10.46, 10.3], [-2.09, 7.85, 11.71], [-4.17, 9.15, 12.51], [-4.17, 6.54, 12.51], [-2.09, 10.46, 13.26], [-4.16, 10.45, 14.77], [-4.18, 7.8, 14.71], [-2.08, 5.21, 16.34], [-4.2, 6.55, 17.0], [-4.15, 9.01, 16.91], [-2.23, 7.75, 18.24], [-4.61, 7.48, 19.79], [-0.11, 10.34, 18.97], [-2.09, 10.46, 7.18], [-4.18, 11.69, 8.11], [-4.18, 14.46, 8.11], [-2.09, 13.08, 8.61], [-4.18, 13.08, 10.21], [-8.34, 10.46, 10.3], [-2.09, 13.08, 11.71], [-4.17, 14.39, 12.51], [-4.17, 11.77, 12.51], [-6.26, 10.46, 13.26], [-0.01, 0.03, 14.77], [-4.17, 13.07, 14.77], [-2.09, 10.38, 16.31], [-4.22, 11.72, 17.04], [-4.14, 14.39, 16.97], [-2.24, 12.99, 18.03], [-5.83, 11.76, 20.07], [-4.34, 10.13, 19.05], [-6.26, 10.46, 7.18], [-0.0, 1.23, 8.11], [-0.0, 4.0, 8.11], [2.08, 2.61, 8.61], [-0.0, 2.62, 10.21], [0.01, 5.23, 10.3], [2.09, 2.62, 11.71], [0.0, 3.92, 12.51], [-0.0, 1.31, 12.51], [2.09, 5.23, 13.26], [0.0, 5.24, 14.79], [0.01, 2.64, 14.73], [-6.26, 10.45, 16.27], [-0.02, 1.43, 16.97], [0.03, 3.88, 17.0], [-6.15, 13.19, 18.03], [0.29, 2.98, 19.81], [-7.96, 10.56, 19.05], [2.08, 5.23, 7.18], [-0.0, 6.46, 8.11], [-0.0, 9.23, 8.11], [2.08, 7.85, 8.61], [-0.0, 7.85, 10.21], [-4.17, 5.23, 10.3], [2.09, 7.85, 11.71], [-0.0, 9.15, 12.51], [0.0, 6.54, 12.51], [-2.09, 5.23, 13.26], [0.01, 10.44, 14.79], [0.01, 7.84, 14.7], [2.1, 5.31, 16.32], [-0.01, 6.66, 16.96], [0.04, 9.01, 16.96], [-1.98, 2.66, 18.29], [-0.1, 7.84, 19.71], [0.12, 5.35, 18.97], [-0.25, 7.86, 32.96], [-2.07, 2.96, 33.14], [0.01, 5.57, 30.79], [-0.25, 7.86, 30.83], [-0.25, 7.86, 28.53], [-2.6, 7.54, 28.53], [0.01, 5.58, 26.25], [-0.25, 7.86, 26.25], [-0.24, 7.87, 23.98], [0.01, 5.57, 23.95], [0.02, 5.57, 21.76], [-0.23, 7.87, 21.68], [-2.33, 5.25, 32.96], [0.01, 5.57, 33.14], [-2.07, 2.96, 30.79], [-2.33, 5.25, 30.83], [-2.33, 5.25, 28.53], [-0.51, 10.15, 28.53], [-2.07, 2.96, 26.25], [-2.33, 5.25, 26.25], [-2.33, 5.25, 23.97], [-2.08, 2.96, 23.88], [-2.07, 2.96, 21.57], [-2.29, 5.26, 21.77], [-4.94, 7.21, 32.96], [-2.59, 7.54, 33.14], [-0.51, 10.15, 30.79], [-4.94, 7.21, 30.83], [-4.94, 7.21, 28.53], [-3.12, 12.11, 28.53], [-0.51, 10.15, 26.25], [-4.94, 7.21, 26.25], [-4.92, 7.23, 23.96], [-0.5, 10.16, 23.94], [-0.5, 10.18, 21.74], [-4.94, 7.24, 21.7], [-2.86, 9.82, 32.96], [-0.51, 10.15, 33.14], [-2.6, 7.54, 30.79], [-2.86, 9.82, 30.83], [-2.86, 9.83, 28.53], [-5.2, 9.5, 28.53], [-2.6, 7.54, 26.25], [-2.86, 9.83, 26.25], [-2.86, 9.82, 23.97], [-2.59, 7.54, 23.87], [-2.55, 7.58, 21.56], [-2.75, 9.84, 21.78], [-3.38, 14.4, 32.96], [-5.2, 9.5, 33.14], [-3.12, 12.11, 30.79], [-3.38, 14.4, 30.83], [-3.38, 14.4, 28.53], [2.62, 3.61, 28.53], [-3.12, 12.11, 26.25], [-3.38, 14.4, 26.25], [-3.4, 14.38, 24.0], [-3.11, 12.1, 23.87], [-3.14, 12.1, 21.6], [-3.4, 14.32, 21.79], [-5.47, 11.79, 32.96], [-3.12, 12.11, 33.14], [-5.2, 9.5, 30.79], [-5.46, 11.79, 30.83], [-5.47, 11.79, 28.53], [0.54, 1.0, 28.53], [-5.2, 9.5, 26.25], [-5.47, 11.79, 26.25], [-5.46, 11.8, 23.98], [-5.21, 9.5, 23.93], [-5.32, 9.48, 21.69], [-5.49, 11.81, 21.88], [2.36, 5.9, 32.96], [0.54, 1.0, 33.14], [2.62, 3.61, 30.79], [2.36, 5.9, 30.83], [2.36, 5.9, 28.53], [0.01, 5.58, 28.53], [2.62, 3.61, 26.25], [2.36, 5.9, 26.25], [2.34, 5.9, 23.99], [2.61, 3.61, 23.88], [2.63, 3.64, 21.59], [2.33, 5.89, 21.8], [0.27, 3.29, 32.96], [2.62, 3.61, 33.14], [0.54, 1.0, 30.79], [0.27, 3.29, 30.83], [0.27, 3.29, 28.53], [-2.07, 2.96, 28.53], [0.54, 1.0, 26.25], [0.27, 3.29, 26.25], [0.26, 3.27, 23.98], [0.53, 0.99, 23.97], [0.46, 0.97, 21.75], [0.24, 3.25, 21.74]], "relaxed_positions_A": [[-2.09, 5.23, 7.18], [-4.18, 6.46, 8.11], [-4.18, 9.23, 8.11], [-2.09, 7.85, 8.61], [-4.18, 7.85, 10.21], [-4.17, 10.46, 10.3], [-2.09, 7.85, 11.71], [-4.17, 9.15, 12.51], [-4.17, 6.54, 12.51], [-2.09, 10.46, 13.26], [-4.16, 10.45, 14.78], [-4.2, 7.81, 14.69], [-2.07, 5.21, 16.34], [-4.18, 6.56, 16.97], [-4.15, 8.96, 16.92], [-2.21, 7.75, 18.25], [-4.63, 7.44, 19.81], [-0.06, 10.34, 18.95], [-2.09, 10.46, 7.18], [-4.18, 11.69, 8.11], [-4.18, 14.46, 8.11], [-2.09, 13.08, 8.61], [-4.18, 13.08, 10.21], [-8.34, 10.46, 10.3], [-2.09, 13.08, 11.71], [-4.17, 14.39, 12.51], [-4.17, 11.77, 12.51], [-6.26, 10.46, 13.26], [-0.0, 0.03, 14.76], [-4.18, 13.07, 14.76], [-2.1, 10.39, 16.32], [-4.23, 11.7, 17.04], [-4.14, 14.38, 16.95], [-2.26, 12.98, 18.06], [-5.81, 11.75, 20.04], [-4.3, 10.12, 19.04], [-6.26, 10.46, 7.18], [-0.0, 1.23, 8.11], [-0.0, 4.0, 8.11], [2.08, 2.61, 8.61], [-0.0, 2.62, 10.21], [0.01, 5.23, 10.3], [2.09, 2.62, 11.71], [0.0, 3.92, 12.51], [0.0, 1.31, 12.51], [2.09, 5.23, 13.26], [0.0, 5.24, 14.8], [0.01, 2.63, 14.71], [-6.27, 10.43, 16.29], [-0.02, 1.45, 16.98], [0.02, 3.86, 16.98], [-6.16, 13.19, 18.03], [0.27, 3.04, 19.83], [-8.01, 10.49, 19.05], [2.08, 5.23, 7.18], [-0.0, 6.46, 8.11], [-0.0, 9.23, 8.11], [2.08, 7.85, 8.61], [-0.0, 7.85, 10.21], [-4.17, 5.23, 10.3], [2.09, 7.85, 11.71], [0.0, 9.15, 12.51], [0.0, 6.54, 12.51], [-2.09, 5.23, 13.26], [0.0, 10.44, 14.8], [0.0, 7.84, 14.68], [2.11, 5.3, 16.32], [0.02, 6.68, 16.94], [0.02, 9.01, 16.94], [-1.98, 2.65, 18.31], [-0.1, 7.86, 19.76], [0.14, 5.36, 18.94], [-0.25, 7.87, 32.96], [-2.07, 2.97, 33.14], [0.02, 5.58, 30.79], [-0.25, 7.87, 30.83], [-0.25, 7.87, 28.53], [-2.59, 7.54, 28.53], [0.02, 5.58, 26.25], [-0.25, 7.87, 26.25], [-0.24, 7.88, 23.96], [0.01, 5.58, 23.94], [0.02, 5.58, 21.75], [-0.24, 7.87, 21.7], [-2.33, 5.25, 32.96], [0.02, 5.58, 33.14], [-2.07, 2.97, 30.79], [-2.33, 5.25, 30.83], [-2.33, 5.26, 28.53], [-0.51, 10.16, 28.53], [-2.07, 2.97, 26.25], [-2.33, 5.26, 26.25], [-2.32, 5.26, 23.99], [-2.08, 2.97, 23.89], [-2.07, 2.96, 21.59], [-2.3, 5.26, 21.79], [-4.94, 7.22, 32.96], [-2.59, 7.54, 33.14], [-0.51, 10.16, 30.79], [-4.94, 7.22, 30.83], [-4.94, 7.22, 28.53], [-3.12, 12.12, 28.53], [-0.51, 10.16, 26.25], [-4.94, 7.22, 26.25], [-4.92, 7.23, 23.96], [-0.49, 10.17, 23.94], [-0.49, 10.18, 21.74], [-4.93, 7.25, 21.71], [-2.85, 9.83, 32.96], [-0.51, 10.16, 33.14], [-2.59, 7.54, 30.79], [-2.85, 9.83, 30.83], [-2.85, 9.83, 28.53], [-5.2, 9.51, 28.53], [-2.59, 7.54, 26.25], [-2.85, 9.83, 26.25], [-2.85, 9.83, 23.99], [-2.59, 7.55, 23.88], [-2.54, 7.57, 21.59], [-2.77, 9.86, 21.79], [-3.38, 14.41, 32.96], [-5.2, 9.51, 33.14], [-3.12, 12.12, 30.79], [-3.38, 14.41, 30.83], [-3.38, 14.41, 28.53], [2.62, 3.62, 28.53], [-3.12, 12.12, 26.25], [-3.38, 14.41, 26.25], [-3.41, 14.39, 24.0], [-3.11, 12.12, 23.88], [-3.11, 12.12, 21.61], [-3.37, 14.32, 21.81], [-5.46, 11.79, 32.96], [-3.11, 12.12, 33.14], [-5.2, 9.51, 30.79], [-5.46, 11.79, 30.83], [-5.46, 11.79, 28.53], [0.54, 1.01, 28.53], [-5.2, 9.51, 26.25], [-5.46, 11.79, 26.25], [-5.45, 11.8, 23.96], [-5.2, 9.5, 23.93], [-5.31, 9.49, 21.7], [-5.48, 11.82, 21.85], [2.36, 5.91, 32.96], [0.54, 1.0, 33.14], [2.62, 3.62, 30.79], [2.36, 5.91, 30.83], [2.36, 5.91, 28.53], [0.02, 5.58, 28.53], [2.62, 3.62, 26.25], [2.36, 5.91, 26.25], [2.35, 5.91, 24.0], [2.61, 3.62, 23.88], [2.64, 3.65, 21.58], [2.31, 5.92, 21.82], [0.28, 3.29, 32.96], [2.63, 3.62, 33.14], [0.54, 1.01, 30.79], [0.28, 3.29, 30.83], [0.28, 3.29, 28.53], [-2.07, 2.97, 28.53], [0.54, 1.01, 26.25], [0.28, 3.29, 26.25], [0.27, 3.28, 23.96], [0.52, 1.0, 23.96], [0.47, 0.98, 21.72], [0.25, 3.26, 21.74]], "largest_force_eV_per_A": 0.019}, "notes_on_the_results": {"warnings": ["The joined cell has rearranged, moving an atom of Co in CoSn by 2.2 Å, and another search could end elsewhere."]}, "run_times": ["structure search with the learned potential PET-MAD and D3 (168 atoms): 193 s on 16 vCPUs (AMD EPYC).", "r²SCAN+rVV10 relaxation of a slab in our DFT code, 5 runs (72 to 168 atoms): 124 to 1,471 s each on 16 vCPUs (AMD EPYC, Intel Xeon).", "r²SCAN+rVV10 single point of a slab in our DFT code, 2 runs (168 atoms): 484 to 618 s each on 60 vCPUs (Intel Xeon).", "r²SCAN+rVV10 single point of a slab in our DFT code, 3 runs (72 to 96 atoms): 126 to 247 s each on 16 vCPUs (AMD EPYC, Intel Xeon)."]}